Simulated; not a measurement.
{"formula": "Pd7P3", "space_group": "R-3", "property": "relaxed structure and formation energy", "method": {"name": "r²SCAN", "program": "dft", "known_error": "On compounds other than oxides and halides in our tests, it missed measured formation enthalpies by 0.06 eV per atom and volumes by 1.6% on average. Its competing phases and elements may have used any of our builds. Put on one zero, their energies agreed within 0.13 meV per atom in nine of ten, but about one magnetic run in fifty ended in another state."}, "notes": ["The hull is built from a list of measured and predicted phases of these elements, in the same method. Most of those were relaxed by a learned potential and then loosely by DFT, which in a few left the potential's cell as it was.", "In our tests the cohesive energies of 22 transition metals missed by 0.4 eV per atom on average, and a compound carries its elements' errors in proportion.", "The states at the Fermi level are averaged over about 0.1 eV.", "A label such as Pd1 counts that element's sites, in the structure's order.", "The formation energy is relative to fcc Pd (ferromagnetic in r²SCAN, unlike the real metal; the moments lower that metal by about 10 meV per Pd atom) and black P (measured enthalpies usually start from red P or else from white P, which lies higher).", "Our list of phases has no other structure of this formula, so none was compared."], "structure": {"cell": {"a": 11.983, "c": 7.127}, "sites": [["Pd", "6c", 0, 0, 0.1987], ["Pd", "18f", 0.0306, 0.2364, 0.3819], ["Pd", "18f", 0.072, 0.5735, 0.6516], ["P", "18f", 0.0089, 0.1931, 0.7177]], "relaxed_in": "r²SCAN", "before_relaxation": {"source": "a measured one from the Crystallography Open Database", "space_group": "R3", "cell": {"a": 11.976, "c": 7.055}, "sites": [["Pd", "3a", 0, 0, 0], ["Pd", "3a", 0, 0, 0.415], ["Pd", "9b", 0.028, 0.234, 0.653], ["Pd", "9b", 0.0713, 0.5677, 0.9297], ["Pd", "9b", 0.1243, 0.6987, 0.5667], ["Pd", "9b", 0.1663, 0.4067, 0.9557], ["P", "9b", 0.011, 0.206, 0.968], ["P", "9b", 0.1583, 0.6797, 0.2157]]}}, "values": {"formation_energy_eV_per_atom": -0.503, "energy_above_hull_meV_per_atom": 5, "cohesive_energy_eV_per_atom": 4.39, "band_gap_eV": 0.0, "states_at_fermi_level_per_eV_per_atom": 0.35, "unenhanced_sommerfeld_coefficient_mJ_per_K2_per_mol_of_atoms": 0.82, "density_g_per_cm3": 9.42, "volume_Å3_per_atom": 14.77, "magnetic_order": "none", "dimensions_of_bonding": 3, "is_polar": false, "nearest_neighbours_Å": {"Pd–P": 2.3}, "neighbours": {"Pd1": "3 P at 2.34 Å and 7 Pd (1 at 2.83, 3 at 2.97 and 3 at 3.04 Å)", "Pd2": "4 P at 2.43 to 2.75 Å and 9 Pd at 2.83 to 3.21 Å", "Pd3": "3 P (1 at 2.30, 1 at 2.39 and 1 at 2.53 Å) and 10 Pd at 2.76 to 3.21 Å", "P": "8 Pd at 2.30 to 2.75 Å"}, "lowest_mixture_of_other_formulas": [{"formula": "Pd3P", "space_group": "Pnma", "share_of_atoms": 0.88, "formation_energy_eV_per_atom": -0.509, "structure_is_from": "the Materials Project"}, {"formula": "PdP2", "space_group": "C2/c", "share_of_atoms": 0.12, "formation_energy_eV_per_atom": -0.497, "structure_is_from": "the Materials Project"}], "energy_above_that_mixture_meV_per_atom": 5}, "measured": ["The calculation began from the structure of COD 1530362 (Journal of the Less-Common Metals 55, 177, 1977).", "Measured: band gap 0 eV (rhombohedral, a metal, no gap).", "Measured on Pd7P3 (rhombohedral, R3): density 9.53 g/cm³ (X-ray density, X-ray diffraction).", "Measured on P3Pd7 (R3): volume 14.60 Å³/atom (diffraction)."], "notes_on_the_results": {"notes": ["DFT reaches this structure both by itself and after a learned potential has taken the relaxation's first steps. No distortion of lower symmetry was looked for, except any that an order of spins or orbitals brings, so the crystal may be unstable against one.", "The crystal's relaxation began in space group R3 with 20 atoms in the primitive cell, and ended within 0.03 Å of the higher symmetry of space group R-3.", "Through its 3 P, Pd1 shares edges with 3 Pd, and corners with 15 Pd (Pd–P–Pd 77 to 142°). Through its 4 P, Pd2 shares edges with 5 Pd, and corners with 18 Pd (Pd–P–Pd 67 to 153°). Through its 3 P, Pd3 shares edges with 2 Pd, and corners with 17 Pd (Pd–P–Pd 67 to 153°).", "The relaxed crystal is itself among the listed phases, one from the Materials Project, and the Materials Project or the COD lists a sample in that entry's space group, which needn't be the relaxed crystal's.", "No lower state came from starting with parallel spins."]}, "run_times": {"relaxation_and_ground_state": ["The learned potential PET-MAD, first guess at the structure, which DFT may not use (20 atoms): 19 s on 4 vCPUs (AMD EPYC).", "r²SCAN single point, 3 runs (20 atoms): from 20 s (5×5×5 k-mesh, light settings) to 35 s (32 k-points, spin-polarised) on 4 vCPUs (AMD EPYC), summing to 90 s.", "r²SCAN single point, 3 runs (20 atoms): from 13 s (5×5×5 k-mesh, spin-polarised, light settings) to 14 s (7×7×7 k-mesh) on 16 vCPUs (AMD EPYC), summing to 41 s.", "r²SCAN relaxation, 2 runs (20 atoms): 21 s (4×4×4 k-mesh, 7 steps) and 50 s (135 k-points, 8 steps) on 16 vCPUs (AMD EPYC).", "r²SCAN single point with band energies (20 atoms, 175 k-points, bands at 149 k-points): 34 s on 16 vCPUs (AMD EPYC).", "Together these used 46 vCPU-minutes."]}}